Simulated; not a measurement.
{"formula": "ThZnAsN", "space_group": "R-3m", "property": "effective masses", "method": {"name": "r²SCAN without spin–orbit coupling or phonons, as the bare bands' conductivity masses, averaged over each edge's carriers at 300 K", "program": "The DFT code and BoltzTraP2 26.3.1", "known_error": "We have no test on the bands of thorium, whose masses depend strongly on the functional."}, "notes": ["A carrier's mass is the harmonic mean over directions.", "The distance to the next band is the least at one k-point, among the states within 0.1 eV of the edge.", "Spin–orbit coupling splits a degenerate valence top, and can make the holes' density-of-states mass lighter.", "In reality an actinide's 5f bands are much changed by spin–orbit coupling and by correlation, which are left out, so the figures for any edge that is made of them are only a rough guide.", "Coordinates of k are in the reciprocal axes of the conventional cell."], "structure": {"cell": {"a": 4.067, "c": 32.103}, "sites": [["Th", "6c", 0, 0, 0.1215], ["Zn", "6c", 0, 0, 0.3045], ["As", "6c", 0, 0, 0.3862], ["N", "6c", 0, 0, 0.1946]], "relaxed_in": "r²SCAN", "starting_structure": "a calculated one, made by putting other elements into a structure from the Materials Project or the Crystallography Open Database and relaxing it with the learned potential PET-OMat"}, "values": {"electron_mass_mₑ": 0.5, "electron_masses_by_direction_mₑ": {"in the ab plane": 0.66, "along c": 0.33}, "electron_density_of_states_mass_mₑ": 0.5, "effective_density_of_conduction_states_at_300_K_per_cm3": 8.8e+18, "conduction_bottom_at": "Γ", "distance_to_the_next_conduction_band_eV": 0.4, "hole_mass_mₑ": 0.51, "hole_masses_by_direction_mₑ": {"in the ab plane": 0.37, "along c": 1.9}, "hole_density_of_states_mass_mₑ": 1.2, "effective_density_of_valence_states_at_300_K_per_cm3": 3.3e+19, "valence_top_at": "zone-boundary point k = (0, 0, 1.5)", "distance_to_the_next_valence_band_eV": 0.0}, "ground_state": {"method": "r²SCAN", "program": "dft", "energy_above_hull_meV_per_atom": 0, "magnetic_order": "none"}, "notes_on_the_results": {"notes": ["Two bands meet at the valence top, to within 5 meV.", "The remaining notes are on the crystal's structure and ground state.", "At its size, the gap in r²SCAN is typically 20 to 40% too narrow, by our tests, and can be under half the real one."]}, "run_times": {"this_property": ["r²SCAN single point with band energies, 4 runs (8 atoms, 169 k-points): from 5 s (bands at 1 k-point) to 20 s (bands at 114 k-points) on 4 vCPUs, summing to 43 s.", "r²SCAN single point with band energies, 3 runs (8 atoms, 169 k-points): from 8 s to 10 s (both of those: bands at 320 k-points) on 16 vCPUs (AMD EPYC), summing to 28 s.", "BoltzTraP2, band interpolation and Boltzmann transport (8 atoms, 4 bands, 479 irreducible k-points): 24 s on 4 vCPUs (AMD EPYC).", "Together these used 12 vCPU-minutes."]}}